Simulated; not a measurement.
{"material": "amorphous Zr₀.₆La₀.₄O₁.₈ on Si₃Ge", "family": "amorphous insulators on silicon, germanium and other cubic channels", "design": {"channel": "Si3Ge", "host": "Zr", "guest": "La", "share": 0.4, "nitrogen": 0}, "what": "one periodic stack of partly crystallised Zr₀.₆La₀.₄O₁.₈ and Si₃Ge(001), with two interfaces", "formula": "La16Zr24Ge24O88Si64", "method": "A stack is periodic, with two abrupt interfaces on Si₃Ge(001), and has no native oxide, interlayer, hydrogen or fixed charge. The insulator has just enough extra anions to take the electrons of the faces' cut bonds. The channel is an unstrained, ordered cell of eight atoms, and not a random alloy. The insulator was melted and quenched between the faces by the learned potential PET-MAD, with every mass set to 25 u, under restraints that keep the channel whole, its back bonds free of anions, the anions apart and the film unpolarised. Then r²SCAN relaxed it for up to about eight steps at one k-point, with the channel's inner planes held, and lined up the two sides by the potentials at their atoms. The insulator's edges are medians over 6 cells of the glass alone, which PET-MAD quenched and r²SCAN relaxed. They are from PBE0 with 1/ε∞ of exact exchange, in one snapshot of PET-MAD's zero-point and 300 K vibrations. The channel's edges are HSE06's at r²SCAN's lattice, with the valence edge raised as spin–orbit coupling raises r²SCAN's. The code is our DFT code, but for the channel's lattice and spin–orbit shift and the glass's ε∞, which are VASP's.", "check_against_measurements": {"summary": "This method failed its check, against internal photoemission from one group on 12 channels and photoemission from seven groups on silicon. Between channels, a change in the insulator's conduction edge over the channel's valence edge was 0.68 eV off (root mean square), where 0.5 was allowed and predicting no change gives 0.70. A change of insulator was 0.69 eV off for electrons, against 0.64, and 0.87 for holes, against 0.92. Without silica, both were about twice as far off as predicting no change. Against internal photoemission, the conduction edges of insulators other than silica lay 0.5 eV too low on silicon, on average, and 0.5 eV too high on germanium. Barriers for holes were 0.7 eV too high on average, and Al₂O₃'s and HfO₂'s on silicon 0.9 to 2.3 eV too high. Nine of the alloy channels weren't compared, SiGe among them. The channel's gap, which the barrier for electrons subtracts, is unchecked, as are the density, the permittivity and the bonds.", "properties": {}}, "caveats": ["The potential feels no long-range field, and it sets where the ions near the interface end up, and so the interface's dipole. Melting eight pairs again in r²SCAN moved their mean barriers by up to 0.7 eV, and the standard errors leave that out.", "A stack has a gap if r²SCAN gives it over 0.3 eV at its one k-point. The others are averaged in, and the mean is unsound if they are the majority.", "By our own rule, a cell is partly crystallised if its cations' strongest Bragg peak is over half a perfect crystal's. Glassy ones have 0.15 to 0.4 of it, and some lie between.", "The hybrid's gaps of these glasses can miss those of real films by about 2 eV either way. Silica's is 9.9 eV against a measured 8.9 (Afanas'ev and Stesmans, 2000)."], "against_photoemission": "This very pair wasn't compared. In the check's ZrO₂ on Si, the insulator's conduction edge over the channel's valence edge is 0.57 eV below the median of 3 series of measurements (whose values span 1.0 eV), and the barrier for holes is 0.30 eV above the median of 3 series of measurements (whose values span 0.6 eV). This design may miss by another amount.", "this_stack": {"electron_barrier_ev": null, "hole_barrier_ev": null, "r2scan_gap_at_one_k_point_ev": 0.381}, "mean_of_all_stacks": {"electron_barrier_ev": null, "hole_barrier_ev": null, "percent_with_a_gap": 100.0}, "partly_crystallised": true, "strongest_bragg_peak_of_the_cations": 0.582, "mean_atom_of_the_channel_faces": {"bonds_to_insulator_anions": 1.938, "bonds_to_insulator_cations": 0.0, "bonds_along_the_face": 0.0, "share_with_under_four_bonds": 0.062}, "largest_force_left_ev_angstrom": 0.251, "quench_ps": 13.8, "structure_from_learned_potential": {"lattice_angstrom": [[10.99, 0.0, 0.0], [0.0, 10.99, 0.0], [0.0, 0.0, 32.424]], "sites_fractional": [["Si", 0.0145, 0.0275, 0.4254], ["Si", 0.2404, 0.2174, 0.4248], ["Si", 0.9995, 0.4791, 0.4238], ["Si", 0.269, 0.7631, 0.4262], ["Si", 0.4764, 0.9734, 0.4303], ["Si", 0.7923, 0.2715, 0.4291], ["Si", 0.5116, 0.5307, 0.4239], ["Si", 0.7231, 0.73, 0.4302], ["Ge", 0.1347, 0.3669, 0.3811], ["Si", 0.3821, 0.1156, 0.383], ["Ge", 0.1209, 0.8729, 0.3855], ["Si", 0.3801, 0.6375, 0.3789], ["Ge", 0.628, 0.3726, 0.3887], ["Si", 0.8815, 0.134, 0.3805], ["Ge", 0.6238, 0.8725, 0.3851], ["Si", 0.8761, 0.6263, 0.3873], ["Si", 0.0035, 0.2518, 0.3374], ["Ge", 0.2491, 0.9981, 0.3397], ["Si", 0.997, 0.748, 0.3416], ["Ge", 0.2545, 0.5036, 0.3392], ["Si", 0.503, 0.2498, 0.342], ["Ge", 0.7506, 0.0025, 0.341], ["Si", 0.5048, 0.7563, 0.3376], ["Ge", 0.751, 0.5003, 0.3417], ["Si", 0.1236, 0.1264, 0.2966], ["Si", 0.3764, 0.3736, 0.2966], ["Si", 0.1236, 0.6264, 0.2966], ["Si", 0.3764, 0.8736, 0.2966], ["Si", 0.6236, 0.1264, 0.2966], ["Si", 0.8764, 0.3736, 0.2966], ["Si", 0.6236, 0.6264, 0.2966], ["Si", 0.8764, 0.8736, 0.2966], ["Si", 0.9986, 0.0014, 0.2551], ["Si", 0.2514, 0.2486, 0.2551], ["Si", 0.9986, 0.5014, 0.2551], ["Si", 0.2514, 0.7486, 0.2551], ["Si", 0.4986, 0.0014, 0.2551], ["Si", 0.7514, 0.2486, 0.2551], ["Si", 0.4986, 0.5014, 0.2551], ["Si", 0.7514, 0.7486, 0.2551], ["Ge", 0.1236, 0.3736, 0.2128], ["Si", 0.3764, 0.1264, 0.2128], ["Ge", 0.1236, 0.8736, 0.2128], ["Si", 0.3764, 0.6264, 0.2128], ["Ge", 0.6236, 0.3736, 0.2128], ["Si", 0.8764, 0.1264, 0.2128], ["Ge", 0.6236, 0.8736, 0.2128], ["Si", 0.8764, 0.6264, 0.2128], ["Si", 0.9986, 0.2486, 0.1695], ["Ge", 0.2514, 0.0014, 0.1695], ["Si", 0.9986, 0.7486, 0.1695], ["Ge", 0.2514, 0.5014, 0.1695], ["Si", 0.4986, 0.2486, 0.1695], ["Ge", 0.7514, 0.0014, 0.1695], ["Si", 0.4986, 0.7486, 0.1695], ["Ge", 0.7514, 0.5014, 0.1695], ["Si", 0.1236, 0.1264, 0.1271], ["Si", 0.3764, 0.3736, 0.1271], ["Si", 0.1236, 0.6264, 0.1271], ["Si", 0.3764, 0.8736, 0.1271], ["Si", 0.6236, 0.1264, 0.1271], ["Si", 0.8764, 0.3736, 0.1271], ["Si", 0.6236, 0.6264, 0.1271], ["Si", 0.8764, 0.8736, 0.1271], ["Si", 0.0066, 0.9942, 0.0851], ["Si", 0.247, 0.2527, 0.0864], ["Si", 0.9949, 0.5034, 0.0846], ["Si", 0.2524, 0.7483, 0.0848], ["Si", 0.5032, 0.9974, 0.0846], ["Si", 0.7525, 0.2467, 0.085], ["Si", 0.4994, 0.503, 0.0869], ["Si", 0.7471, 0.7508, 0.0859], ["Ge", 0.1191, 0.3765, 0.0423], ["Si", 0.3731, 0.125, 0.0471], ["Ge", 0.1207, 0.8566, 0.039], ["Si", 0.3879, 0.6351, 0.0437], ["Ge", 0.6151, 0.3684, 0.0453], ["Si", 0.8865, 0.1245, 0.0447], ["Ge", 0.6222, 0.8652, 0.0392], ["Si", 0.863, 0.6242, 0.0433], ["Si", 0.0171, 0.2323, 0.9998], ["Ge", 0.2419, 0.0133, 0.0017], ["Si", 0.9773, 0.7378, 0.9971], ["Ge", 0.2754, 0.4916, 0.0039], ["Si", 0.4741, 0.2606, 0.0042], ["Ge", 0.7897, 0.9705, 0.0033], ["Si", 0.5139, 0.7332, 0.992], ["Ge", 0.7157, 0.5129, 0.0004], ["La", 0.4387, 0.4511, 0.9138], ["La", 0.4215, 0.4805, 0.7527], ["O", 0.0722, 0.2114, 0.8561], ["O", 0.276, 0.5614, 0.6987], ["O", 0.5151, 0.851, 0.8348], ["O", 0.8886, 0.9759, 0.5601], ["O", 0.4694, 0.0853, 0.7051], ["O", 0.9873, 0.3213, 0.6932], ["O", 0.4631, 0.8073, 0.9532], ["O", 0.1781, 0.1788, 0.5503], ["Zr", 0.9094, 0.1872, 0.8276], ["Zr", 0.9021, 0.9324, 0.9108], ["O", 0.7244, 0.1565, 0.645], ["Zr", 0.4166, 0.9385, 0.9049], ["O", 0.0228, 0.8183, 0.7888], ["O", 0.7573, 0.3567, 0.7154], ["Zr", 0.9026, 0.706, 0.8352], ["O", 0.0171, 0.6507, 0.9602], ["O", 0.0414, 0.5078, 0.6407], ["O", 0.524, 0.0851, 0.8027], ["O", 0.2859, 0.2523, 0.4703], ["La", 0.161, 0.4069, 0.8353], ["O", 0.0654, 0.0062, 0.9063], ["O", 0.9353, 0.9667, 0.646], ["O", 0.0601, 0.5192, 0.7374], ["O", 0.783, 0.5965, 0.6864], ["O", 0.1037, 0.0916, 0.7077], ["Zr", 0.6565, 0.4535, 0.6769], ["O", 0.5327, 0.3402, 0.7958], ["O", 0.2985, 0.7025, 0.7828], ["O", 0.6699, 0.898, 0.6375], ["Zr", 0.5064, 0.9631, 0.6523], ["O", 0.9715, 0.1942, 0.6194], ["O", 0.0833, 0.4589, 0.9005], ["O", 0.5512, 0.613, 0.7923], ["O", 0.8989, 0.8552, 0.9783], ["O", 0.8328, 0.068, 0.8739], ["La", 0.3539, 0.4517, 0.5868], ["O", 0.835, 0.0752, 0.724], ["O", 0.8415, 0.32, 0.876], ["O", 0.0316, 0.3012, 0.7808], ["Zr", 0.699, 0.69, 0.7411], ["O", 0.7562, 0.8044, 0.4704], ["O", 0.8492, 0.5695, 0.8731], ["O", 0.9014, 0.3739, 0.4415], ["O", 0.4703, 0.1383, 0.6273], ["Zr", 0.2711, 0.7265, 0.6666], ["O", 0.1761, 0.8173, 0.6181], ["O", 0.5203, 0.0283, 0.4737], ["La", 0.7602, 0.0042, 0.4992], ["O", 0.9729, 0.2848, 0.9559], ["O", 0.6085, 0.8431, 0.737], ["O", 0.7599, 0.1994, 0.4699], ["Zr", 0.2671, 0.5593, 0.4862], ["O", 0.3744, 0.362, 0.9873], ["O", 0.3174, 0.3122, 0.8808], ["O", 0.564, 0.3032, 0.8752], ["O", 0.6213, 0.6224, 0.4392], ["Zr", 0.1662, 0.1731, 0.7599], ["La", 0.6808, 0.4594, 0.8327], ["La", 0.4305, 0.921, 0.7595], ["O", 0.7832, 0.0283, 0.9528], ["O", 0.3258, 0.6676, 0.5294], ["La", 0.6476, 0.1884, 0.7505], ["O", 0.7773, 0.8091, 0.7998], ["O", 0.8169, 0.562, 0.7787], ["O", 0.2922, 0.2759, 0.7982], ["Zr", 0.9292, 0.3738, 0.6158], ["O", 0.5124, 0.3784, 0.6371], ["O", 0.0085, 0.0603, 0.7932], ["Zr", 0.4026, 0.2506, 0.6742], ["O", 0.5492, 0.5872, 0.875], ["O", 0.0897, 0.5112, 0.4625], ["O", 0.5381, 0.2053, 0.9646], ["O", 0.1217, 0.1294, 0.4352], ["O", 0.2801, 0.5553, 0.9541], ["O", 0.2247, 0.4405, 0.5295], ["O", 0.8551, 0.8006, 0.7228], ["Zr", 0.6749, 0.9433, 0.8424], ["La", 0.1663, 0.6616, 0.9056], ["O", 0.2489, 0.9419, 0.5434], ["O", 0.4395, 0.8996, 0.5997], ["Zr", 0.7803, 0.0167, 0.6105], ["La", 0.3705, 0.1272, 0.526], ["Zr", 0.91, 0.4416, 0.9143], ["O", 0.7805, 0.8307, 0.8776], ["O", 0.8021, 0.3046, 0.7932], ["La", 0.0829, 0.0168, 0.5831], ["O", 0.5994, 0.616, 0.9794], ["O", 0.3897, 0.8491, 0.6858], ["La", 0.9369, 0.7403, 0.6649], ["O", 0.3107, 0.559, 0.8608], ["O", 0.0595, 0.6042, 0.8192], ["Zr", 0.4388, 0.6806, 0.8383], ["O", 0.7452, 0.3944, 0.6199], ["O", 0.3285, 0.0665, 0.8702], ["O", 0.5654, 0.5782, 0.7115], ["O", 0.3486, 0.6481, 0.617], ["Zr", 0.3124, 0.7993, 0.5738], ["O", 0.5799, 0.0193, 0.8918], ["O", 0.4789, 0.2911, 0.5578], ["O", 0.3704, 0.871, 0.4386], ["Zr", 0.4348, 0.2192, 0.835], ["Zr", 0.1249, 0.6803, 0.7636], ["Zr", 0.61, 0.2478, 0.5999], ["La", 0.6983, 0.1961, 0.9189], ["Zr", 0.8809, 0.938, 0.7649], ["O", 0.2588, 0.2938, 0.7178], ["Zr", 0.9033, 0.4115, 0.7497], ["O", 0.52, 0.3354, 0.7115], ["O", 0.2634, 0.3447, 0.6408], ["O", 0.6728, 0.1047, 0.5656], ["Zr", 0.9512, 0.1314, 0.6807], ["O", 0.7617, 0.4412, 0.9542], ["O", 0.0115, 0.798, 0.8755], ["La", 0.1527, 0.9505, 0.8395], ["O", 0.7677, 0.0507, 0.8002], ["O", 0.9561, 0.3879, 0.5585], ["O", 0.1155, 0.7523, 0.7035], ["O", 0.1263, 0.1323, 0.9896], ["La", 0.1815, 0.1839, 0.9161], ["O", 0.2536, 0.0276, 0.7811], ["O", 0.3041, 0.011, 0.9511], ["O", 0.4216, 0.497, 0.4619], ["La", 0.0723, 0.3071, 0.5092], ["O", 0.9515, 0.9979, 0.4681], ["O", 0.3105, 0.8103, 0.8764], ["Zr", 0.1494, 0.427, 0.6847]]}, "structure_after_r2scan": {"lattice_angstrom": [[10.99, 0.0, 0.0], [0.0, 10.99, 0.0], [0.0, 0.0, 32.424]], "sites_fractional": [["Si", 0.0141, 0.0291, 0.4249], ["Si", 0.239, 0.2218, 0.422], ["Si", 0.9963, 0.4823, 0.4226], ["Si", 0.2671, 0.762, 0.4298], ["Si", 0.4736, 0.9747, 0.4275], ["Si", 0.7891, 0.2733, 0.4278], ["Si", 0.5088, 0.5328, 0.4231], ["Si", 0.7219, 0.7307, 0.4282], ["Ge", 0.132, 0.3709, 0.3794], ["Si", 0.3809, 0.1184, 0.3809], ["Ge", 0.122, 0.8699, 0.3854], ["Si", 0.374, 0.6406, 0.3787], ["Ge", 0.6249, 0.3736, 0.3875], ["Si", 0.8785, 0.133, 0.3795], ["Ge", 0.6209, 0.8734, 0.3829], ["Si", 0.8751, 0.6284, 0.3855], ["Si", 0.0022, 0.2509, 0.3374], ["Ge", 0.2476, 0.997, 0.3399], ["Si", 0.9974, 0.7489, 0.3409], ["Ge", 0.2553, 0.5046, 0.3384], ["Si", 0.5029, 0.2502, 0.341], ["Ge", 0.7501, 0.002, 0.3401], ["Si", 0.5022, 0.7534, 0.3374], ["Ge", 0.7507, 0.5004, 0.3415], ["Si", 0.1236, 0.1264, 0.2966], ["Si", 0.3764, 0.3736, 0.2966], ["Si", 0.1236, 0.6264, 0.2966], ["Si", 0.3764, 0.8736, 0.2966], ["Si", 0.6236, 0.1264, 0.2966], ["Si", 0.8764, 0.3736, 0.2966], ["Si", 0.6236, 0.6264, 0.2966], ["Si", 0.8764, 0.8736, 0.2966], ["Si", 0.9986, 0.0014, 0.2551], ["Si", 0.2514, 0.2486, 0.2551], ["Si", 0.9986, 0.5014, 0.2551], ["Si", 0.2514, 0.7486, 0.2551], ["Si", 0.4986, 0.0014, 0.2551], ["Si", 0.7514, 0.2486, 0.2551], ["Si", 0.4986, 0.5014, 0.2551], ["Si", 0.7514, 0.7486, 0.2551], ["Ge", 0.1236, 0.3736, 0.2128], ["Si", 0.3764, 0.1264, 0.2128], ["Ge", 0.1236, 0.8736, 0.2128], ["Si", 0.3764, 0.6264, 0.2128], ["Ge", 0.6236, 0.3736, 0.2128], ["Si", 0.8764, 0.1264, 0.2128], ["Ge", 0.6236, 0.8736, 0.2128], ["Si", 0.8764, 0.6264, 0.2128], ["Si", 0.9986, 0.2486, 0.1695], ["Ge", 0.2514, 0.0014, 0.1695], ["Si", 0.9986, 0.7486, 0.1695], ["Ge", 0.2514, 0.5014, 0.1695], ["Si", 0.4986, 0.2486, 0.1695], ["Ge", 0.7514, 0.0014, 0.1695], ["Si", 0.4986, 0.7486, 0.1695], ["Ge", 0.7514, 0.5014, 0.1695], ["Si", 0.1236, 0.1264, 0.1271], ["Si", 0.3764, 0.3736, 0.1271], ["Si", 0.1236, 0.6264, 0.1271], ["Si", 0.3764, 0.8736, 0.1271], ["Si", 0.6236, 0.1264, 0.1271], ["Si", 0.8764, 0.3736, 0.1271], ["Si", 0.6236, 0.6264, 0.1271], ["Si", 0.8764, 0.8736, 0.1271], ["Si", 0.0018, 0.9995, 0.086], ["Si", 0.2456, 0.2537, 0.0855], ["Si", 0.9957, 0.5016, 0.0852], ["Si", 0.2527, 0.7492, 0.0855], ["Si", 0.5033, 0.9976, 0.0849], ["Si", 0.7517, 0.2471, 0.0848], ["Si", 0.4997, 0.5024, 0.0864], ["Si", 0.747, 0.7511, 0.0862], ["Ge", 0.1134, 0.3761, 0.0405], ["Si", 0.3775, 0.1275, 0.0468], ["Ge", 0.1223, 0.8681, 0.043], ["Si", 0.3835, 0.6333, 0.0437], ["Ge", 0.6225, 0.3738, 0.0441], ["Si", 0.8796, 0.1221, 0.043], ["Ge", 0.6214, 0.8663, 0.0397], ["Si", 0.869, 0.6274, 0.0449], ["Si", 0.011, 0.2274, 0.9988], ["Ge", 0.2398, 0.0175, 0.0042], ["Si", 0.9861, 0.7507, 0.0025], ["Ge", 0.2686, 0.4931, 0.0039], ["Si", 0.4759, 0.2678, 0.0052], ["Ge", 0.7862, 0.9644, 0.0011], ["Si", 0.514, 0.7295, 0.9946], ["Ge", 0.7264, 0.521, 0.0006], ["La", 0.4055, 0.4076, 0.9122], ["La", 0.3948, 0.4367, 0.75], ["O", 0.0172, 0.2194, 0.8612], ["O", 0.2471, 0.5333, 0.7001], ["O", 0.4985, 0.8062, 0.8231], ["O", 0.8753, 0.9568, 0.5551], ["O", 0.4498, 0.0497, 0.7061], ["O", 0.968, 0.2868, 0.6935], ["O", 0.4547, 0.799, 0.9563], ["O", 0.163, 0.1579, 0.5412], ["Zr", 0.8808, 0.1597, 0.8256], ["Zr", 0.8749, 0.8957, 0.9042], ["O", 0.7591, 0.1425, 0.6351], ["Zr", 0.389, 0.9103, 0.907], ["O", 0.9917, 0.7868, 0.7826], ["O", 0.7368, 0.3332, 0.7115], ["Zr", 0.8699, 0.6688, 0.8281], ["O", 0.0525, 0.6736, 0.9684], ["O", 0.0246, 0.4673, 0.6372], ["O", 0.5045, 0.046, 0.8027], ["O", 0.2831, 0.2584, 0.4671], ["La", 0.1303, 0.384, 0.8328], ["O", 0.0378, 0.9701, 0.8962], ["O", 0.9244, 0.9445, 0.6383], ["O", 0.04, 0.4794, 0.7353], ["O", 0.7578, 0.5815, 0.6793], ["O", 0.0639, 0.0459, 0.7112], ["Zr", 0.6357, 0.4307, 0.6739], ["O", 0.5046, 0.2951, 0.7912], ["O", 0.2535, 0.7098, 0.7842], ["O", 0.672, 0.8669, 0.6371], ["Zr", 0.5075, 0.9109, 0.6627], ["O", 0.0008, 0.176, 0.6193], ["O", 0.0507, 0.4495, 0.8987], ["O", 0.5015, 0.5615, 0.7941], ["O", 0.8957, 0.8505, 0.9794], ["O", 0.8026, 0.0301, 0.8691], ["La", 0.3402, 0.4279, 0.5869], ["O", 0.8066, 0.048, 0.7181], ["O", 0.7837, 0.281, 0.8747], ["O", 0.0045, 0.2654, 0.7799], ["Zr", 0.6862, 0.6724, 0.7318], ["O", 0.7567, 0.8056, 0.4678], ["O", 0.8209, 0.5263, 0.8641], ["O", 0.8972, 0.3766, 0.4379], ["O", 0.4935, 0.1051, 0.6315], ["Zr", 0.2425, 0.697, 0.6656], ["O", 0.1596, 0.7963, 0.6149], ["O", 0.523, 0.0292, 0.4701], ["La", 0.7521, 0.0047, 0.4964], ["O", 0.9608, 0.2636, 0.9538], ["O", 0.5775, 0.8195, 0.7188], ["O", 0.7585, 0.2042, 0.4691], ["Zr", 0.2626, 0.5493, 0.4871], ["O", 0.3712, 0.3656, 0.9917], ["O", 0.2785, 0.2747, 0.8783], ["O", 0.5202, 0.2626, 0.8704], ["O", 0.6192, 0.6246, 0.4368], ["Zr", 0.1386, 0.1437, 0.757], ["La", 0.6451, 0.4212, 0.8295], ["La", 0.4, 0.8841, 0.7592], ["O", 0.7623, 0.0001, 0.9489], ["O", 0.3237, 0.6542, 0.53], ["La", 0.6226, 0.1566, 0.7487], ["O", 0.7462, 0.7824, 0.7899], ["O", 0.7903, 0.54, 0.7724], ["O", 0.2629, 0.257, 0.7949], ["Zr", 0.9111, 0.3365, 0.6132], ["O", 0.4978, 0.3504, 0.6342], ["O", 0.988, 0.029, 0.7959], ["Zr", 0.3897, 0.2136, 0.6708], ["O", 0.5215, 0.5492, 0.8771], ["O", 0.0831, 0.5147, 0.4615], ["O", 0.5285, 0.2246, 0.9617], ["O", 0.1227, 0.1307, 0.4306], ["O", 0.269, 0.5369, 0.952], ["O", 0.2121, 0.429, 0.5285], ["O", 0.8329, 0.785, 0.7151], ["Zr", 0.6459, 0.9089, 0.8343], ["La", 0.1407, 0.6373, 0.9053], ["O", 0.2622, 0.9312, 0.5464], ["O", 0.4352, 0.8556, 0.6096], ["Zr", 0.763, 0.9861, 0.6041], ["La", 0.3607, 0.1134, 0.521], ["Zr", 0.8832, 0.3994, 0.908], ["O", 0.7542, 0.7952, 0.8697], ["O", 0.7761, 0.2769, 0.7907], ["La", 0.0731, 0.9983, 0.5786], ["O", 0.6103, 0.6234, 0.9813], ["O", 0.3534, 0.816, 0.689], ["La", 0.9102, 0.7239, 0.656], ["O", 0.2809, 0.5267, 0.8582], ["O", 0.0288, 0.5734, 0.8126], ["Zr", 0.4145, 0.6439, 0.8401], ["O", 0.7254, 0.3729, 0.617], ["O", 0.2998, 0.0297, 0.8679], ["O", 0.5489, 0.549, 0.7116], ["O", 0.3251, 0.6184, 0.6172], ["Zr", 0.3078, 0.7806, 0.5766], ["O", 0.5511, 0.972, 0.8878], ["O", 0.4652, 0.2634, 0.5573], ["O", 0.3662, 0.8759, 0.4378], ["Zr", 0.3971, 0.1795, 0.8307], ["Zr", 0.097, 0.6505, 0.7585], ["Zr", 0.6001, 0.2243, 0.5978], ["La", 0.6562, 0.1487, 0.9116], ["Zr", 0.8628, 0.918, 0.7594], ["O", 0.2353, 0.2507, 0.7137], ["Zr", 0.8807, 0.3806, 0.7474], ["O", 0.4999, 0.3028, 0.7077], ["O", 0.255, 0.3153, 0.6394], ["O", 0.6547, 0.0782, 0.5613], ["Zr", 0.9296, 0.1021, 0.6752], ["O", 0.7803, 0.4564, 0.9548], ["O", 0.9812, 0.7578, 0.8708], ["La", 0.1357, 0.8952, 0.8321], ["O", 0.7447, 0.0213, 0.7947], ["O", 0.9319, 0.3535, 0.5555], ["O", 0.0806, 0.7171, 0.6981], ["O", 0.1246, 0.132, 0.9892], ["La", 0.1465, 0.144, 0.9117], ["O", 0.2375, 0.009, 0.7812], ["O", 0.2876, 0.9959, 0.9523], ["O", 0.4211, 0.4966, 0.461], ["La", 0.0595, 0.2965, 0.506], ["O", 0.9539, 0.0085, 0.4686], ["O", 0.2987, 0.7765, 0.8782], ["Zr", 0.1283, 0.3909, 0.6825]]}, "definitions": "The barrier for holes is the channel's valence edge less the insulator's, and that for electrons is the insulator's conduction edge less the channel's. By our own rule, the glass's valence edge passes over one filled level for every 20 anions, which in oxides usually puts it 0.2 to 0.7 eV under the highest, and with nitrogen can put it further. Its conduction edge passes over up to as many empty levels that are spread over fewer than ten atoms.", "notes_on_the_results": {"why_null": "On silicon, melts by this potential put the conduction edges of Al₂O₃, AlN and ZrO₂ 0.9 to 1.7 eV below those from internal photoemission. Si₃Ge wasn't compared, but its faces are mostly silicon, so its barriers are left null too where the cations are mostly Al or mostly Zr."}, "run_times": ["r²SCAN and HSE06 on the channel's crystal in our DFT code (8 atoms): 120 s on 16 vCPUs (Intel Xeon).", "melt, quench and vibrations of the glass with PET-MAD, 6 runs (98 atoms): 708 to 824 s each on 4 vCPUs (Intel Xeon).", "r²SCAN relaxation of the glass in our DFT code, 6 runs (98 atoms): 171 to 575 s each on 16 vCPUs (AMD EPYC, Intel Xeon).", "levels of the glass in our DFT code, once with HSE06 and twice with dielectric-dependent PBE0, 6 runs (98 atoms): 228 to 655 s each on 16 vCPUs (AMD EPYC, Intel Xeon).", "melt and quench of the insulator on the channel with PET-MAD, 10 runs (216 atoms): 676 to 1,160 s each on 16 vCPUs (AMD EPYC, Intel Xeon).", "r²SCAN relaxation of the stack in our DFT code, 10 runs (216 atoms): 149 to 598 s each on 16 vCPUs (AMD EPYC, Intel Xeon)."]}